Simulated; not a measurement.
{"formula": "FeZrTe", "space_group": "F-43m", "property": "dielectric response", "method": {"name": "r²SCAN perturbation theory, at 0 K", "program": "dft"}, "notes": ["In our tests on crystals that have gaps under 1.5 eV and no Pb or Bi, the electronic permittivity was up to 40% off.", "The indices and the reflectance, at normal incidence, hold well below the gap and above the vibrations, and the polarisability is by Clausius and Mossotti's relation.", "The listed frequencies are harmonic, at Γ and transverse, with each degenerate set given once. Stability away from Γ wasn't calculated.", "The static permittivity is for a cell that keeps its shape, so it leaves out any part from a piezoelectric strain.", "The values leave out spin–orbit coupling.", "The remaining notes are on the crystal's structure and ground state.", "The gap in r²SCAN is typically 20 to 30% too narrow, by our tests.", "r²SCAN puts the magnetic metals Cr, Fe and Co too low in energy beside many of their compounds, so this crystal's energy above the hull may be too high."], "caution": "Some of these results are doubtful; see the notes after them.", "structure": {"cell": {"a": 6.056}, "sites": [["Fe", "4a", 0, 0, 0], ["Zr", "4c", 0.25, 0.25, 0.25], ["Te", "4d", 0.75, 0.75, 0.75]], "relaxed_in": "r²SCAN", "starting_structure": "a calculated one from the Alexandria database"}, "values": {"static_permittivity": 34.0, "electronic_permittivity": 18.6, "ionic_permittivity": 15.4, "refractive_index": 4.31, "principal_refractive_indices": [4.315, 4.315, 4.315], "birefringence": 0.0, "reflectance_below_the_gap": 0.389, "electronic_polarisability_Å3_per_formula_unit": 11.3, "static_permittivity_tensor": [[34.0, 0, 0], [0, 34.0, 0], [0, 0, 34.0]], "electronic_permittivity_tensor": [[18.6, 0, 0], [0, 18.6, 0], [0, 0, 18.6]], "born_charges_e": [{"site": "Fe", "mean": -6.47}, {"site": "Zr", "mean": 3.45}, {"site": "Te", "mean": 3.02}], "infrared_active_frequencies_cm-1": [200, 237], "permittivity_that_each_adds": [1.56, 13.9], "other_optical_frequencies_cm-1": [], "highest_polar_longitudinal_frequency_cm-1": 318}, "ground_state": {"method": "r²SCAN", "program": "dft", "energy_above_hull_meV_per_atom": 250, "magnetic_order": "none"}, "notes_on_the_results": {"notes": ["The k-mesh may be coarse for the vibrations. It wasn't refined further, since a small error in their forces would change the static permittivity by under 4%.", "Of the 15.4 that the ions add to the mean permittivity, 13.9 comes from the vibration at 237 cm⁻¹ (kinetic energy 69% Fe and 31% Zr) and 1.56 from that at 200 cm⁻¹ (53% Te, 36% Zr and 11% Fe). The polar vibrations' mean frequency, weighted by what each adds and taken over inverse squares, is 233 cm⁻¹.", "The lowest optical vibration's kinetic energy is 53% Te, 36% Zr and 11% Fe, and the highest one's 69% Fe and 31% Zr."], "on_the_method": {"known_error": "In our tests against measurements, in r²SCAN, electronic permittivities over 5, in transition metals' compounds, were typically 16% too high (12 crystals), and static ones from 20 to 40 were 16% off (20, mostly measured at room temperature)."}}, "run_times": {"this_property": ["r²SCAN DFPT Γ-point phonons, permittivity and Born charges with their ground state (3 atoms, 7×7×7 k-mesh, further k-points of its own for the field's response): 30 s on 4 vCPUs (Intel Xeon)."]}}